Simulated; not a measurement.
{"formula": "Ba2SrBi2", "space_group": "Ibam", "property": "refractive index and optical absorption", "method": {"name": "r²SCAN with spin–orbit coupling, by independent particles, with the shift that would give HSE06's gap without the coupling, and without excitons, local fields or phonons", "program": "dft", "known_error": "In our tests it missed 15 measured gaps of compounds of Tl, Pb or Bi by 0.4 eV on average, mostly too low, and eight refractive indices were 4% too high."}, "notes": ["Each transition is smeared by 0.1 eV, which limits how well an onset is placed.", "The remaining notes are on the crystal's structure and ground state.", "The ground state's two gaps alone don't show whether spin–orbit coupling has inverted the bands.", "Without spin–orbit coupling, the gap in r²SCAN+rVV10 of a compound of Pb, Bi or Po can be far wider than the real one, as it is in PbTe and Bi₂Te₃.", "With spin–orbit coupling a gap in r²SCAN+rVV10 is usually too narrow, unless the bands are inverted, so it needn't be nearer the real one than the gap without."], "caution": "The crystal's structure or ground state is in some doubt; see the notes after the results.", "structure": {"cell": {"a": 8.938, "b": 13.833, "c": 7.432}, "sites": [["Ba", "8j", 0.1425, 0.3555, 0], ["Sr", "4a", 0, 0, 0.25], ["Bi", "8j", 0.2474, 0.6133, 0]], "relaxed_in": "r²SCAN+rVV10", "starting_structure": "a calculated one from the Alexandria database"}, "values": {"refractive_index_at_long_wavelengths": 3.06, "electronic_permittivity": 9.34, "refractive_index_at_589_nm": 3.34, "refractive_index_at_589_nm_by_polarisation": {"along a": 3.67, "along b": 3.15, "along c": 3.19}, "birefringence_at_long_wavelengths": 0.15, "birefringence_at_589_nm": 0.517, "abbe_number": null, "onset_of_direct_absorption_at_1_per_μm_eV": 0.83, "onset_above_band_gap_eV": 0.42, "onset_of_direct_absorption_at_10_per_μm_eV": 1.7, "direct_absorption_at_589_nm_per_μm": 29, "efficiency_of_an_ideal_solar_cell_0.5_μm_thick_by_direct_absorption_percent": 8.2}, "ground_state": {"method": "r²SCAN+rVV10", "program": "dft", "energy_above_hull_meV_per_atom": 62, "magnetic_order": "none"}, "notes_on_the_results": {"notes": ["Every transition is moved up by 0.20 eV, which without the coupling would make the least direct gap 1.12 eV, as in HSE06. The coupling narrows r²SCAN's least direct gap by 0.39 eV, to 0.53 eV, which the shift makes 0.73 eV. It narrows r²SCAN's band gap by 0.37 eV, and the same change turns the 0.79 eV in HSE06 into 0.42 eV.", "Some polarisation reaches 1 per μm at 0.77 eV, and at 1.30 eV all of them do, a spread of 0.53 eV. By axis, it is first reached at 1.30 eV along a, 0.79 eV along b and 0.77 eV along c.", "Up to 8 eV, the mean ε₂, smoothed by 0.1 eV, has peaks of 9.9 at 2.6 eV and 8.9 at 4.1 eV.", "Light of 589 nm lies above the direct gap, so the index there is the real part of a complex one, which we haven't tested and which can change fast with the wavelength. The mean index doesn't rise from 656 nm to 486, where it is 3.77 and 3.14, so it has no Abbe number.", "Sunlight (AM1.5G) offers 66.8 mA/cm² above the band gap of 0.42 eV, of which a film 500 nm thick on a mirror, with no reflection at its front, absorbs 53.6 by direct transitions. With only the radiative loss of a perfect absorber with that gap, a film's efficiency would be 8.2%.", "Without the coupling, by the same functional and shift, absorption would reach 1 per μm at 1.24 eV, which is 0.45 eV above its band gap of 0.79 eV; the spread between polarisations would be 0.52 eV; at 589 nm the absorption would be 17 per μm and the index 3.83; a film's efficiency would be 18.0%.", "The remaining notes are on the crystal's structure and ground state.", "Another structure of this formula, one from Alexandria in space group Cmc2_1, lies 27 meV per atom below the crystal."]}, "run_times": {"this_property": ["r²SCAN single point, 2 runs (10 atoms): 12 s (3×3×3 k-mesh) and 28 s (5×5×5 k-mesh) on 4 vCPUs (Intel Xeon).", "r²SCAN single point with band energies (10 atoms, 72 k-points, bands at 65 k-points): 20 s on 16 vCPUs (Intel Xeon).", "r²SCAN single point with band energies (10 atoms, 72 k-points, bands at 8 k-points): 24 s on 4 vCPUs (Intel Xeon).", "HSE06 single point (10 atoms, 32 k-points): 18 s on 16 vCPUs (AMD EPYC).", "r²SCAN+SOC single point with band energies (10 atoms, 32 k-points, with a search for the band edges over many further k-points): 44 s on 16 vCPUs (AMD EPYC).", "r²SCAN+SOC ground state and band symmetries (10 atoms, 4×4×4 k-mesh): 54 s on 16 vCPUs (AMD EPYC).", "r²SCAN+SOC single point with independent-particle optics (10 atoms, 135 k-points, 1,080-point k-mesh for the optics, 332 bands): 21 min on 16 vCPUs (Intel Xeon).", "r²SCAN single point with independent-particle optics (10 atoms, 135 k-points, 1,080-point k-mesh for the optics, 166 bands): 78 s on 16 vCPUs (Intel Xeon).", "r²SCAN single point with independent-particle optics (10 atoms, 72 k-points, 36-point k-mesh for the optics, 166 bands, k·p interpolation between the k-points): 2.1 min on 4 vCPUs (Intel Xeon).", "Together these used 6.6 vCPU-hours."]}}